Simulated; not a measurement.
{"material": "amorphous Si₆₄Al₃₆ oxide", "family": "silicate glasses and oxynitrides", "design": {"base": "Si", "second": "Al", "second_percent": 36, "third": null, "third_percent": 0, "fourth": null, "fourth_percent": 0, "nitrogen": 0}, "nominal_atomic_percent": {"Al": 12.77, "O": 64.54, "Si": 22.7}, "method": "One cell of this glass, which learned potentials quenched from the melt and DFT then relaxed. One cell's values scatter about the glass's. Springs kept the hot anions from pairing. So fast a quench leaves more disorder than a real glass has, and the composition may really crystallise or unmix. VASP then calculated the cells in r²SCAN+rVV10 at one k-point, without spin. A learned potential proposes how the ions follow a strain or a field, and directions in which it slides are pinned. That can leave one cell's modulus a fifth too high. The moduli are Voigt's averages, an upper bound. Neighbours are counted within 1.32 times the cation's usual distance to its three nearest anions, and their means are over the cations. The mean bond length averages each kind of bond's median. The formation energy is from the elements' crystals and molecules, with no correction. The electrons' responses are plain r²SCAN's. The spectrum is of independent electrons on a finer mesh, with the empty bands raised by HSE06's shift. Tauc's line is fitted where α is 30,000 to 200,000 per cm, and no gap is given where it ends well below the cells' lowest transitions. The index is at 633 nm, from ε∞ in a finite field, with that spectrum's dispersion.", "check_against_measurements": {"summary": "Against measurements on dense films and bulk glasses of oxides and oxynitrides, this method's mean error, and its root-mean-square error in a change, were: density 1% low and 5% (45 cases); Young's modulus 18% low and 21% (29 cases); index 1% high and 3% (34 cases); dielectric constant κ 3% low and 37% (76 cases); Tauc gap 13% low and 23% (31 cases, and 1 with no value). Over amorphous materials of all sorts, they were 1% high and 2% for 50 bond lengths, and 1% high and 13% for 53 coordination numbers. No formation energy or thermal conductivity was compared.", "properties": {"density": {"bar": "met", "least_change_taken_as_resolved": "12%"}, "Young's modulus": {"bar": "missed, with an error in a change of 21% (23% among films), against a bar of 11% and 64% for predicting no change", "least_change_taken_as_resolved": "26%"}, "refractive index": {"bar": "missed, with an error in a change of 4.1% among films, against a bar of 3.5% and 19% for predicting no change", "least_change_taken_as_resolved": "7%"}, "dielectric constant κ": {"bar": "missed, with an error in a change of 37% (45% among films), against a bar of 15% and 90% for predicting no change", "least_change_taken_as_resolved": "57%"}, "Tauc gap": {"bar": "missed, with an error in a change of 23%, against a bar of 9% and 39% for predicting no change", "least_change_taken_as_resolved": "26%"}, "mean bond length": {"bar": "missed, with an error in a change of 2.7% among films, against a bar of 2% and 22% for predicting no change", "least_change_taken_as_resolved": "4%"}, "mean coordination number": {"bar": "missed, with an error in a change of 13% (15% among films), against a bar of 10% and 69% for predicting no change", "least_change_taken_as_resolved": "17%"}}}, "atoms_in_the_cell": {"Al": 12, "O": 62, "Si": 22}, "density_g_per_cm3": 2.424, "youngs_modulus_gpa": 66.008, "mean_coordination": 4.059, "mean_bond_length_angstrom": 1.671, "formation_energy_ev_per_atom": -2.99, "static_dielectric_constant": 5.099, "refractive_index": 1.516, "tauc_gap_ev": 6.484, "bulk_modulus_gpa": 36.507, "shear_modulus_gpa": 27.534, "electronic_dielectric_constant": 2.273, "hse06_gap_between_levels_at_gamma_ev": 5.893, "failures": [], "structure_from_the_learned_potential": {"cubic_cell_side_angstrom": 11.096, "positions_angstrom": {"Al": [[3.284, 9.345, 4.277], [6.851, 3.698, 1.29], [3.115, 8.347, 1.147], [5.229, 6.589, 4.962], [5.479, 2.899, 8.52], [7.413, 9.699, 7.215], [3.371, 1.121, 10.638], [4.537, 5.888, 2.212], [0.801, 7.743, 9.837], [2.945, 9.476, 9.263], [10.809, 4.352, 3.768], [3.957, 1.554, 4.462]], "O": [[4.173, 10.45, 10.115], [6.766, 5.817, 4.73], [6.943, 2.378, 7.316], [0.972, 6.1, 9.281], [6.222, 10.505, 8.216], [1.225, 8.697, 8.373], [7.762, 8.289, 10.679], [2.788, 3.959, 2.472], [2.313, 9.021, 5.65], [8.134, 1.505, 9.48], [4.178, 3.448, 7.579], [2.256, 8.566, 10.682], [5.71, 7.239, 9.245], [3.513, 5.838, 8.714], [8.1, 6.134, 9.375], [5.071, 2.07, 5.648], [4.41, 1.997, 2.874], [2.769, 0.339, 1.016], [7.389, 3.251, 4.835], [2.727, 10.572, 7.907], [4.69, 9.036, 1.426], [5.009, 6.61, 6.65], [3.661, 8.323, 8.021], [2.089, 1.399, 9.503], [7.802, 4.563, 2.581], [2.2, 1.725, 6.819], [0.379, 10.469, 1.294], [9.186, 0.517, 0.508], [3.216, 6.683, 1.514], [4.027, 5.538, 4.009], [1.751, 4.27, 7.37], [2.404, 9.388, 2.658], [3.766, 2.653, 0.292], [6.499, 9.678, 3.199], [7.008, 0.665, 4.91], [6.674, 10.94, 10.79], [7.822, 8.227, 7.972], [0.209, 0.337, 7.967], [10.396, 4.578, 2.036], [9.48, 1.909, 7.045], [8.186, 4.467, 0.241], [4.61, 8.139, 4.056], [5.968, 6.923, 2.355], [8.935, 10.499, 6.986], [4.405, 10.816, 4.492], [9.379, 5.004, 4.569], [6.371, 4.019, 9.537], [6.436, 9.39, 5.792], [1.225, 5.134, 4.214], [1.484, 0.624, 3.409], [10.981, 2.65, 4.037], [5.216, 4.265, 1.68], [9.914, 0.396, 3.038], [8.953, 6.738, 1.347], [2.965, 3.289, 5.07], [1.923, 6.752, 6.842], [9.168, 9.272, 1.604], [10.89, 0.369, 5.418], [7.105, 2.094, 0.867], [10.446, 8.048, 10.691], [8.849, 3.813, 8.693], [5.05, 1.482, 9.439]], "Si": [[5.566, 8.468, 2.614], [7.78, 0.997, 11.004], [7.852, 4.617, 9.668], [2.183, 8.336, 7.084], [2.67, 4.554, 3.987], [3.964, 3.073, 1.78], [7.84, 4.734, 4.323], [10.144, 0.408, 6.845], [7.327, 7.551, 9.292], [9.117, 8.109, 0.472], [4.57, 6.918, 8.142], [9.906, 10.706, 1.628], [1.777, 0.746, 8.079], [2.819, 3.211, 6.792], [11.056, 1.077, 3.989], [1.764, 10.822, 2.044], [5.609, 11.029, 9.562], [6.644, 2.081, 5.633], [9.037, 5.181, 1.557], [6.126, 10.401, 4.62], [8.442, 2.351, 8.153], [1.982, 5.697, 8.11]]}}, "structure_relaxed_by_dft": {"cubic_cell_side_angstrom": 10.982, "positions_angstrom": {"Al": [[3.253, 9.174, 4.206], [6.79, 3.631, 1.242], [3.078, 8.238, 1.106], [5.205, 6.552, 4.957], [5.398, 2.929, 8.462], [7.301, 9.611, 7.094], [3.377, 1.164, 10.485], [4.549, 5.838, 2.177], [0.722, 7.673, 9.758], [2.868, 9.375, 9.14], [10.753, 4.345, 3.787], [3.763, 1.457, 4.363]], "O": [[4.133, 10.324, 9.915], [6.743, 5.838, 4.659], [6.799, 2.394, 7.239], [0.888, 6.01, 9.272], [6.105, 10.579, 7.935], [1.13, 8.57, 8.264], [7.603, 8.162, 10.808], [2.722, 3.949, 2.456], [2.263, 8.807, 5.543], [8.111, 1.502, 9.329], [4.124, 3.454, 7.485], [2.188, 8.487, 10.564], [5.597, 7.149, 9.268], [3.439, 5.725, 8.727], [8.034, 6.13, 9.331], [4.88, 1.948, 5.58], [4.33, 1.971, 2.824], [2.864, 0.341, 0.982], [7.168, 3.234, 4.775], [2.632, 10.408, 7.739], [4.649, 8.952, 1.333], [4.977, 6.476, 6.65], [3.583, 8.19, 7.944], [2.078, 1.366, 9.362], [7.734, 4.47, 2.552], [2.17, 1.672, 6.671], [0.453, 10.444, 1.284], [9.119, 0.473, 0.47], [3.198, 6.588, 1.489], [4.041, 5.503, 3.97], [1.656, 4.129, 7.414], [2.393, 9.262, 2.602], [3.644, 2.721, 0.244], [6.473, 9.599, 3.1], [6.904, 0.632, 4.889], [6.652, 10.761, 10.537], [7.665, 8.301, 8.104], [0.138, 0.373, 7.906], [10.347, 4.43, 2.05], [9.312, 1.87, 6.84], [8.181, 4.391, 0.233], [4.607, 8.025, 3.953], [5.993, 6.856, 2.21], [8.847, 10.317, 6.799], [4.336, 10.638, 4.399], [9.284, 4.893, 4.566], [6.316, 4.012, 9.493], [6.359, 9.183, 5.675], [1.226, 5.244, 4.173], [1.667, 0.664, 3.427], [0.098, 2.683, 4.139], [5.176, 4.213, 1.658], [9.932, 0.556, 2.988], [8.968, 6.644, 1.465], [2.888, 3.335, 5.027], [1.881, 6.582, 6.819], [9.155, 9.205, 1.742], [10.879, 0.304, 5.355], [7.018, 2.024, 0.81], [10.278, 8.037, 10.617], [8.751, 3.824, 8.512], [4.99, 1.511, 9.39]], "Si": [[5.562, 8.385, 2.497], [7.725, 0.95, 10.825], [7.811, 4.6, 9.566], [2.106, 8.179, 7.0], [2.643, 4.589, 3.95], [3.888, 3.068, 1.747], [7.742, 4.676, 4.282], [10.022, 0.377, 6.723], [7.198, 7.517, 9.367], [9.025, 8.035, 0.617], [4.493, 6.798, 8.131], [9.871, 10.649, 1.638], [1.723, 0.722, 7.946], [2.761, 3.177, 6.711], [0.104, 1.121, 3.994], [1.856, 10.736, 2.014], [5.542, 10.932, 9.36], [6.451, 2.045, 5.574], [9.003, 5.073, 1.575], [6.047, 10.254, 4.541], [8.336, 2.353, 7.992], [1.905, 5.567, 8.122]]}}, "run_times": ["melt and quench on the learned potential PET-MAD-S 1.6 (with VASP's single points, to correct its pressure), 4 runs (96 to 104 atoms): 6,552 to 7,646 s each on 4 vCPUs (AMD EPYC).", "r²SCAN+rVV10 relaxation in VASP, 6 runs (96 to 104 atoms): 175 to 389 s each on 16 vCPUs (AMD EPYC, Intel Xeon).", "r²SCAN response to a field in VASP, 4 runs (96 to 104 atoms): 804 to 1,397 s each on 16 vCPUs (AMD EPYC, Intel Xeon).", "r²SCAN response to a field in VASP (again, by damped steps, as the Born charges had missed their sum rule), 3 runs (96 to 104 atoms): 1,145 to 2,626 s each on 16 vCPUs (AMD EPYC).", "r²SCAN+rVV10 force constants in VASP, 4 runs (96 to 104 atoms): 423 to 732 s each on 16 vCPUs (AMD EPYC, Intel Xeon).", "r²SCAN+rVV10 elastic constants in VASP, 6 runs (96 to 104 atoms): 600 to 1,135 s each on 16 vCPUs (AMD EPYC, Intel Xeon).", "HSE06 levels in VASP, 4 runs (96 to 104 atoms): 95 to 136 s each on 16 vCPUs (AMD EPYC).", "r²SCAN optical spectrum in VASP, 4 runs (96 to 104 atoms): 308 to 836 s each on 16 vCPUs (AMD EPYC).", "melt and quench on the learned potential PET-MAD-S 1.6, 2 runs (99 atoms): 3,842 to 4,016 s each on 4 vCPUs (AMD EPYC, Intel Xeon)."]}